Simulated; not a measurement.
{"formula": "SrCa(CO3)2", "space_group": "C2/c", "property": "orbital make-up of the electronic states", "method": {"name": "r²SCAN, with Löwdin's projections of the states", "program": "our DFT code", "known_error": "In our tests on 61 crystals, our DFT code and VASP agreed within 0.05 eV on a centre and 1 point on a share nine times in ten, but another choice of orbitals often changes a share by 10 to 60% of itself, and typically moves a centre by 0.1 eV, or by 0.3 for an early metal's d and 0.7 for a metal's p."}, "notes": ["Our DFT code projects the states on free atoms' orbitals, made orthogonal by Löwdin's method, and our own script averages over energy, so counts and shares are approximate.", "A shell's centre is the mean energy of the middle 80% of its filled states, over all its element's atoms, and its marks are the means around their 10% and 90% points. Its count includes its share of the bonds, so a formally empty shell has one too.", "What a shell has below the lowest energy that is counted, as in the 2s bands of N, O and F, is left out, so its count can be short.", "Energies are from the valence-band top, and states are counted down to −12 eV. A shell may have gaps between its marks, so its centre is a mean and needn't be a level. Weight in a distant band can pull a mark far out, and the centre too.", "The shares of the highest filled and the lowest empty state are means over any states that are degenerate with them. Those within 0.3 eV can differ, since a flatter band nearby can outweigh that state.", "The rest of the states lies in shells that aren't named, such as most elements' outer s, or in no orbital, as between the atoms. Most metals' empty p shells aren't projected on, so their neighbours' counts and shares take in part of that weight.", "The empty d shells of Sr and Ca are projected on for the shares, and not for the counts.", "The d shells of Sr and Ca are wide enough to take in part of the neighbours' states, so their weight in the filled states can be too high.", "The remaining notes are on the crystal's structure and ground state.", "The gap in r²SCAN is typically 20 to 30% too narrow, by our tests."], "caution": "The crystal's structure or ground state is in some doubt; see the notes after the results.", "structure": {"cell": {"a": 8.315, "b": 9.761, "c": 6.556, "beta": 109.87}, "sites": [["Sr", "4e", 0, 0.1485, 0.25], ["Ca", "4e", 0, 0.5958, 0.25], ["C", "8f", 0.2478, 0.1191, 0.7192], ["O", "8f", 0.1062, 0.3807, 0.1269], ["O", "8f", 0.1638, 0.2308, 0.6614], ["O", "8f", 0.1934, 0.0073, 0.6145]], "relaxed_in": "r²SCAN", "starting_structure": "a calculated one from the Alexandria database"}, "values": {"filled_shells": {"C 2p": {"electrons_per_atom": 1.4, "centre_eV": -6.07, "lower_mark_eV": -6.6, "upper_mark_eV": -5.5}, "O 2p": {"electrons_per_atom": 4.9, "centre_eV": -3.2, "lower_mark_eV": -7.0, "upper_mark_eV": -0.8}}, "shares_within_0.3_eV_of_the_valence_band_top_percent": {"O 2p": 98, "Sr 4d": 1, "Ca 3d": 1, "the rest": 1}, "shares_within_0.3_eV_of_the_conduction_band_bottom_percent": {"C 2p": 41, "O 2p": 25, "Ca 3d": 16, "Sr 4d": 5, "the rest": 12}, "shares_of_the_highest_filled_state_percent": {"O 2p": 99, "Sr 4d": 1}, "shares_of_the_lowest_empty_state_percent": {"C 2p": 40, "O 2p": 22, "Ca 3d": 21, "Sr 4d": 4, "the rest": 14}}, "ground_state": {"method": "r²SCAN", "program": "our DFT code", "energy_above_hull_meV_per_atom": 15, "magnetic_order": "none"}, "notes_on_the_results": {"notes": ["The remaining notes are on the crystal's structure and ground state.", "Another structure of this formula, one from the Materials Project in space group Pmc2_1, lies 13 meV per atom below the crystal."]}, "run_times": {"this_property": ["Our DFT code, r²SCAN single point with density of states, 2 runs (20 atoms, 4×4×4 k-mesh, 9×9×9 k-mesh for the density of states): 24 to 29 s each on 16 vCPUs (AMD EPYC).", "Of these, the runs added for the analysis of the shells (methods run: r²SCAN) used 7.7 vCPU-minutes.", "Of these, the runs added for the analysis of the band edges (methods run: r²SCAN) used 6.4 vCPU-minutes.", "A calculation may also rest on runs that weren't added for it."]}}